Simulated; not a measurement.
{"formula": "Mn2CrTaO6", "space_group": "R3", "property": "lattice thermal conductivity", "of": {"temperature_K": 600}, "method": {"name": "the phonons' Boltzmann equation with three-phonon, four-phonon and isotope scattering but none by spins, and wave-like tunnelling between branches, on forces from r²SCAN+U", "program": "The DFT code, phono3py 4.13 and FourPhonon 1.3, with our own scripts for the force constants", "known_error": "In our test of r²SCAN near 300 K on 7 crystals with such strongly damped phonons, it was typically a factor of 1.4 from the measured value, and mostly too low. None of those was a metal or a magnet, or held hydrogen."}, "notes": ["The crystal is taken as perfectly ordered, and any mixing of its elements on one kind of site, as in a solid solution, would usually lower the conductivity, and greatly if their masses differ widely.", "The conductivity is a mean over directions, for the perfect lattice as it is at 0 K, whether or not that survives to this temperature.", "The force constants were fitted to the forces in 70 randomly displaced supercells, with Born charges found by perturbation theory with PBEsol+U, on the crystal as relaxed in that, with a U of 2.8 eV on Cr and 3.9 eV on Mn.", "The forces are those of the antiferromagnetic state that was calculated, at 0 K. Heat that the spins carry is left out, and so is their scattering of phonons. That scattering would lower the lattice's part, above all where the spins are disordered. In our test at 300 K, MnF₂, MnO and MnTe, and NiO and Fe₂O₃ with a U, came out at 0.7 to 1.4 times their measured conductivities, but Cr₂O₃ at 3.4 times.", "The strongest bonds set the cubic forces' share, which says little of a loosely held atom.", "The carriers' medians are weighted by the heat that each mode carries, and that of the free path needn't be the product of the other two. These medians follow whichever modes still carry the heat, so more scattering can raise them.", "Branches are counted from the lowest at each wavevector.", "The phonons' mesh has 1,089 wavevectors, and a listed mode's share of the heat is that of all its equivalent wavevectors together. The modes nearest Γ also stand for the longer waves that the mesh misses, so their shares, and those of the lowest frequencies, depend on the mesh. The four-phonon rates are sampled at random, so the lifetime and share of a mode that is scattered mostly that way can be far off.", "Tunnelling between branches is in the conductivity, and is left out of the shares of the heat and of the medians.", "An element's sites are numbered in the order in which the structure lists them.", "The heat capacity and the diffusivity too are the vibrations' alone.", "Wavevectors q are in the reciprocal axes of the conventional cell.", "The values leave out spin–orbit coupling.", "The remaining notes are on the crystal's structure and ground state.", "In our tests on oxides, the gap in r²SCAN with a U missed measured ones by 0.5 eV on average, and was about as often too wide as too narrow.", "r²SCAN+U can choose the wrong magnetic order, or give one to a crystal that really has none."], "caution": "Some of these results are doubtful; see the notes after them.", "structure": {"cell": {"a": 5.252, "c": 13.742}, "sites": [["Mn", "3a", 0, 0, 0], ["Mn", "3a", 0, 0, 0.493], ["Cr", "3a", 0, 0, 0.7157], ["Ta", "3a", 0, 0, 0.2176], ["O", "9b", 0.0571, 0.3426, 0.2915], ["O", "9b", 0.0588, 0.7135, 0.7915]], "relaxed_in": "r²SCAN+U (U = 1.7 eV on Mn and 1 eV on Cr)", "starting_structure": "a calculated one from the Alexandria database"}, "values": {"conductivity_W_per_m_K": 3.0, "conductivity_by_axis_W_per_m_K": {"a": 2.9, "b": 2.9, "c": 3.0}, "isotopically_pure_conductivity_W_per_m_K": 3.0, "conductivity_in_100_nm_grains_W_per_m_K": 2.2, "frequency_below_which_heat_is_carried_in_100_nm_grains_cm-1": {"50%": 69, "90%": 239}, "percent_of_heat_by_the_lowest_three_branches_in_100_nm_grains": 77, "lattice_thermal_diffusivity_mm2_per_s": 0.84, "isochoric_heat_capacity_MJ_per_m3_K": 3.52, "heat_carriers": {"median_free_path_nm": 30, "median_speed_km_per_s": 3.3, "median_lifetime_ps": 7.1, "percent_of_heat_capacity_that_carries_half_the_heat": 0.24}, "frequency_below_which_heat_is_carried_cm-1": {"50%": 51, "90%": 186}, "percent_of_heat_by_frequency_cm-1": {"0 to 50": 43, "50 to 100": 40, "100 to 150": 4, "150 to 200": 4, "200 to 250": 2, "250 to 300": 2, "over 300": 4}, "percent_of_heat_by_branch": {"1": 29, "2": 25, "3": 30, "4": 2, "5": 1, "6": 1, "7 to 30": 12}, "modes_that_carry_the_most_heat": [{"branch": 3, "at": "q = (1/11, 0, 0)", "equivalent_wavevectors": 6, "frequency_cm-1": 47, "speed_km_per_s": 7.0, "lifetime_ps": 15, "percent_of_heat": 10.5}, {"branch": 3, "at": "q = (0, 0, 1/3)", "equivalent_wavevectors": 2, "frequency_cm-1": 51, "speed_km_per_s": 6.1, "lifetime_ps": 26, "percent_of_heat": 6.7}, {"branch": 1, "at": "q = (1/11, 0, 0)", "equivalent_wavevectors": 6, "frequency_cm-1": 25, "speed_km_per_s": 3.7, "lifetime_ps": 32, "percent_of_heat": 6.3}, {"branch": 2, "at": "q = (1/11, 0, 0)", "equivalent_wavevectors": 6, "frequency_cm-1": 26, "speed_km_per_s": 3.8, "lifetime_ps": 24, "percent_of_heat": 4.9}, {"branch": 1, "at": "q = (1/11, 0, 1/3)", "equivalent_wavevectors": 6, "frequency_cm-1": 36, "speed_km_per_s": 3.3, "lifetime_ps": 27, "percent_of_heat": 4.3}, {"branch": 3, "at": "q = (0, 1/11, 1/3)", "equivalent_wavevectors": 6, "frequency_cm-1": 71, "speed_km_per_s": 6.3, "lifetime_ps": 5.1, "percent_of_heat": 3.0}, {"branch": 3, "at": "q = (1/11, 1/11, 0)", "equivalent_wavevectors": 6, "frequency_cm-1": 80, "speed_km_per_s": 6.5, "lifetime_ps": 5.6, "percent_of_heat": 2.7}, {"branch": 3, "at": "q = (1/11, 0, 1/3)", "equivalent_wavevectors": 6, "frequency_cm-1": 69, "speed_km_per_s": 6.0, "lifetime_ps": 5.0, "percent_of_heat": 2.7}], "heat_capacity_weighted_anharmonic_linewidth_percent_of_frequency": 5.9, "cubic_forces_at_classical_thermal_displacements_percent_of_harmonic": 21, "four_phonon_percent_of_heat_carrying_phonons_scattering": 18, "tunnelling_percent_of_conductivity": 21}, "ground_state": {"method": "r²SCAN+U", "program": "dft", "energy_above_hull_meV_per_atom": 44, "magnetic_order": "antiferromagnetic"}, "notes_on_the_results": {"notes": ["The conductivity would be 18% higher without four-phonon scattering, and unchanged in the relaxation-time approximation.", "Our own correction for the longest sound waves, which phono3py's mesh samples poorly, gives 15% of the conductivity.", "The grains' walls are taken to scatter every phonon. The conductivity in grains includes 0.62 W/(m K) of tunnelling, which was calculated again with the walls' scattering added to the modes' widths.", "Tunnelling isn't calculated again for the mean values without four-phonon scattering and with one isotope of each element, but is held at 0.62 W/(m K).", "By the fitted force constants, the lowest optical mode at Γ is 116 cm⁻¹, moving the atoms mostly along c, with 84% of its kinetic energy on Mn (80% on Mn2) and 15% on Ta; and the lowest mode of the waves that double the cell, at q = (0, 1/2, 1), is 84 cm⁻¹, with 51% of its kinetic energy on Ta, 33% on Mn (21% on Mn1 and 12% on Mn2) and 12% on O. A mode can be low because its atoms are heavy, so these shares needn't show which atom is held most loosely.", "At 600 K its phonons are strongly damped. Heat then also shifts their frequencies, which is left out, and can change the value by a third or more.", "A separate calculation of its harmonic spectrum, by frozen waves, found no imaginary mode at its own wavevectors."]}, "run_times": {"this_property": ["Drawing of randomly displaced supercells: 3 s on 4 vCPUs (AMD EPYC).", "r²SCAN+U single point, 74 runs (spin-polarised): from 14 s (60 atoms, 6 k-points) to 60 s (100 atoms, 2×2×2 k-mesh) on 16 vCPUs, summing to 37 min.", "PBEsol+U single point (20 atoms, 49 k-points, spin-polarised): 15 s on 4 vCPUs (AMD EPYC).", "PBEsol+U single point (20 atoms, 196 k-points, spin-polarised): 10 s on 16 vCPUs (AMD EPYC).", "PBEsol+U relaxation (20 atoms, 49 k-points, spin-polarised, 6 steps): 14 s on 16 vCPUs (AMD EPYC).", "PBEsol+U single point with band energies, 4 runs (20 atoms, 196 k-points, spin-polarised): from 10 s (bands at 15 k-points) to 20 s (bands at 30 k-points) on 16 vCPUs, summing to 60 s.", "PBEsol+U DFPT permittivity and Born charges with their ground state (20 atoms, 75 k-points, further k-points of its own for the field's response, spin-polarised): 33 s on 16 vCPUs (AMD EPYC).", "phono3py and FourPhonon, phonon Boltzmann transport with three-phonon scattering and randomly sampled four-phonon processes, after a fit of force constants to given forces (10 atoms, 1,089 three-phonon q-points): 4.2 min on 16 vCPUs (AMD EPYC).", "Together these used 11 vCPU-hours."]}}